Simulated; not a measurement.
{"formula": "Cs2CeFe2O6", "space_group": "R-3m", "property": "Bader charges", "method": {"name": "r²SCAN+U (U = 1 eV on Ce and 2.5 eV on Fe), with Bader's analysis of the density", "program": "our DFT code", "known_error": "In our tests on over 100 crystals, our DFT code's and VASP's mean charges of an element differed by 0.01 e in the median, and by about 0.3 e at most, in perchlorates, where our DFT code's match a calculation with all the electrons."}, "notes": ["A Bader charge is not an oxidation state: in a salt it's usually smaller, and in an alloy it also counts how the atoms share the space.", "Our own script averages the atoms' charges, and gives any maximum of the density on a bond between two like atoms of a non-metal or metalloid to those atoms.", "The remaining notes are on the crystal's structure and ground state.", "In our tests on oxides, the gap in r²SCAN with a U missed measured ones by 0.5 eV on average, and was about as often too wide as too narrow.", "r²SCAN+U can choose the wrong magnetic order, or give one to a crystal that really has none."], "structure": {"cell": {"a": 6.244, "c": 19.031}, "sites": [["Cs", "6c", 0, 0, 0.2098], ["Ce", "3a", 0, 0, 0], ["Fe", "6c", 0, 0, 0.4028], ["O", "18h", 0.1667, 0.8333, 0.5952]], "relaxed_in": "r²SCAN+U (U = 1 eV on Ce and 2.5 eV on Fe)", "starting_structure": "a calculated one from the Alexandria database"}, "values": {"mean_charges_e": {"Cs": 0.85, "Ce": 2.43, "Fe": 1.68, "O": -1.25}, "mean_basin_volumes_Å3": {"Cs": 33.0, "Ce": 15.9, "Fe": 13.1, "O": 17.7}}, "ground_state": {"method": "r²SCAN+U", "program": "our DFT code", "energy_above_hull_meV_per_atom": 253, "magnetic_order": "antiferromagnetic"}, "run_times": {"this_property": ["Our DFT code, r²SCAN+U single point with Bader charges (22 atoms, 100 k-points, spin-polarised): 38 s on 16 vCPUs (Intel Xeon)."]}}